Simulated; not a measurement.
{"formula": "BP", "space_group": "F-43m", "property": "a dopant's or impurity's charge states, levels and formation energy", "of": {"defect": "Au on B's site"}, "series": ["Guests on B's site in BP (F-43m)", "Au on B's site in different crystals"], "results": {"r²SCAN": {"method": {"name": "r²SCAN supercell at one k-point, searched from several starting structures in PBEsol, corrected for its size, and set against HSE06's band edges, with the energies of the states that are stable or nearly so from a larger supercell of 128 atoms at four k-points", "program": "VASP 6.6.1 for the supercells and the alignment of the band edges, and our DFT code for the host's permittivities, gap in HSE06 and competing phases, with our own scripts for the search, the relaxations and the size correction", "known_error": "As it's run here, against 33 measured levels of 4d and 5d metals on a site (21 in Si or Ge), this method was 0.18 eV off on average, or 14% of the gap (35% at worst), and mostly too high, where guessing mid-gap is 26% off. Any that it didn't find in the gap (5) count as at its edge. That passed our mark. The tests of the method as it's run here weren't blind: the calculation, and our rules for which values count, were refined after results on those cases had been seen, though nothing was fitted to them. Formation energies were checked only for 8 interstitial 3d metals in Si, and were 0.43 eV (16%) from measured ones on average, and mostly too low.", "formation_energies": "They are VASP's, all raised by 0.01 eV, which is our DFT code's difference from it on single points at a charge of 0, each with its own elements. That is because VASP's PAW files here are lighter."}, "values": {"host_band_gap_in_HSE06_eV": 1.96, "stable_charges": [2, 1, 0, -1], "transition_levels": [{"charges": "+2/+1", "above_valence_band_eV": 0.13, "below_conduction_band_eV": 1.83}, {"charges": "+1/0", "above_valence_band_eV": 0.69, "below_conduction_band_eV": 1.27}, {"charges": "0/-1", "above_valence_band_eV": 1.29, "below_conduction_band_eV": 0.67}], "formation_energy_with_fermi_level_at_valence_band_top_eV": {"+2": 3.62, "+1": 3.74, "0": 4.44, "-1": 5.73, "-2": 8.18}, "formation_energy_with_fermi_level_in_mid_gap_eV": 4.44, "growth_for_these_energies": {"favours_the_defect": "most", "chemical_potentials_from_elements_at_0_K_eV": {"Au": 0.0, "B": -0.65}, "in_equilibrium_with": ["solid AuP from Alexandria"]}, "unpaired_electrons": {"+2": 0, "+1": 1, "0": 0, "-1": 1}}, "bader_charges": {"method": "Bader's partition of r²SCAN's density in our DFT code, on VASP's structures and spins, in units of e. They are usually much smaller than formal charges.", "by_the_cell's_charge": {"+2": {"guest": -0.25, "atom_that_it_replaces": 0.67, "nearest_neighbours": [{"element": "P", "count": 4, "mean_charge": -0.6, "in_the_perfect_crystal": -0.67}]}, "+1": {"guest": -0.33, "atom_that_it_replaces": 0.67, "nearest_neighbours": [{"element": "P", "count": 4, "mean_charge": -0.62, "in_the_perfect_crystal": -0.67}]}, "0": {"guest": -0.42, "atom_that_it_replaces": 0.67, "nearest_neighbours": [{"element": "P", "count": 4, "mean_charge": -0.62, "in_the_perfect_crystal": -0.67}]}, "−1": {"guest": -0.49, "atom_that_it_replaces": 0.67, "nearest_neighbours": [{"element": "P", "count": 4, "mean_charge": -0.6, "in_the_perfect_crystal": -0.67}]}}}, "second_code": {"method": "Our DFT code repeated the stable states in r²SCAN as single points on VASP's structures and spins, with its own PAW files and its own energies of the elements. It then searched each for a lower electronic state, with the spin free and the atoms held. The structures, the band edges, any change in a larger supercell and any hydrogen-like estimate are taken from the first calculation, so those aren't checked.", "levels_above_valence_band": {"(+2/+1)": {"VASP_eV": 0.13, "dft_eV": 0.15, "difference_as_percent_of_the_gap": 1.3}, "(+1/0)": {"VASP_eV": 0.69, "dft_eV": 0.69, "difference_as_percent_of_the_gap": -0.1}, "(0/−1)": {"VASP_eV": 1.29, "dft_eV": 1.29, "difference_as_percent_of_the_gap": -0.2}}, "formation_energy_from_the_elements_in_mid_gap": {"VASP_eV": 5.08, "dft_eV": 5.09, "difference_as_percent": 0.1}, "search_by_charge": {"+2": "It found no state more than 0.05 eV lower.", "+1": "It found no state more than 0.05 eV lower.", "0": "It found no state more than 0.05 eV lower.", "−1": "It found no state more than 0.05 eV lower."}}, "g0w0": {"method": "Our DFT code ran G₀W₀ from r²SCAN, without spin–orbit coupling, on the host's own cell, with a k-mesh of 5×5×5, and on the defect's closed shells, with the supercell's 54 sites and one k-point. A closed shell's quasiparticle gives the level with the atoms held, and our own code corrects that for the cell's size, taking its charge as a point. VASP's energy of the relaxation that follows is added where an electron leaves, and subtracted where one arrives. A level that takes several electrons at once is the mean of its steps. These levels weren't converged in the cell's size or checked against measurements, and a d or f level can depend strongly on the functional from which G₀W₀ starts.", "host's_gap_eV": 2.15, "levels": {"(+2/+1)": {"r²SCAN's_level_as_percent_of_HSE06's_gap": 6, "G₀W₀'s_level_above_its_valence_band_eV": -0.07, "as_percent_of_its_gap": -3, "steps": [{"from_charge": 2, "to_charge": 1, "G₀W₀'s_level_with_the_atoms_held_eV": 0.03, "r²SCAN's_relaxation_energy_eV": 0.11, "change_in_a_larger_supercell_eV": 0.01}]}, "(+1/0)": {"r²SCAN's_level_as_percent_of_HSE06's_gap": 35, "G₀W₀'s_level_above_its_valence_band_eV": 0.69, "as_percent_of_its_gap": 32, "steps": [{"from_charge": 0, "to_charge": 1, "G₀W₀'s_level_with_the_atoms_held_eV": 0.58, "r²SCAN's_relaxation_energy_eV": 0.11}]}, "(0/−1)": {"r²SCAN's_level_as_percent_of_HSE06's_gap": 66, "G₀W₀'s_level_above_its_valence_band_eV": 1.27, "as_percent_of_its_gap": 59, "steps": [{"from_charge": 0, "to_charge": -1, "G₀W₀'s_level_with_the_atoms_held_eV": 1.7, "r²SCAN's_relaxation_energy_eV": 0.11, "change_in_a_larger_supercell_eV": -0.32}]}}}}, "HSE06": {"method": {"name": "HSE06 supercell at one k-point, with the atoms relaxed from where r²SCAN left them after a search in PBEsol, and corrected for its size, with r²SCAN's changes of energy in a larger supercell of 128 atoms at four k-points", "program": "Our DFT code, after the semilocal runs in VASP 6.6.1, with our own scripts for the search, the relaxations and the size correction", "known_error": "As it's run here, against 33 measured levels of 4d and 5d metals on a site (21 in Si or Ge), this method was 0.12 eV off on average, or 10% of the gap (32% at worst), and mostly too high, where guessing mid-gap is 26% off. Any that it didn't find in the gap (6) count as at its edge. That passed our mark. The tests of the method as it's run here weren't blind: the calculation, and our rules for which values count, were refined after results on those cases had been seen, though nothing was fitted to them."}, "values": {"host_band_gap_eV": 1.96, "stable_charges": [2, 1, 0, -1], "transition_levels": [{"charges": "+2/+1", "above_valence_band_eV": 0.01, "below_conduction_band_eV": 1.95}, {"charges": "+1/0", "above_valence_band_eV": 0.54, "below_conduction_band_eV": 1.42}, {"charges": "0/-1", "above_valence_band_eV": 1.15, "below_conduction_band_eV": 0.81}], "capture_of_a_carrier": {"check_of_the_relaxation_energy": {"method": "r²SCAN in VASP, on its own structures, corrected for each cell's size", "in_the_first_supercell_at_one_k_point_eV": 0.11, "in_128_atoms_with_four_k_points_eV": 0.05, "note": "With those four the defect's level is a partly filled band, which can hide a real Jahn–Teller distortion, so that cell's value may itself be too low."}, "doubt": "In r²SCAN a larger supercell with four k-points makes the relaxation energy 55% lower. With those four the defect's level is a partly filled band, which can hide a real Jahn–Teller distortion, so that cell's value may itself be too low. Neither cell's value is known to be right. This capture's own is the first cell's, so it and the distance, Huang–Rhys factor, barrier and emission that go with it can't be trusted. The zero-phonon line doesn't depend on it.", "charge_before": -1, "captures": "hole", "zero_phonon_line_eV": 1.15, "relaxation_energy_eV": 0.11, "mean_phonon_energy_meV": 82, "huang_rhys_factor": null, "classical_barrier_to_nonradiative_capture_eV": null, "emission_peak_if_radiative_eV": null, "emission_width_at_300_K_eV": null}}}, "DD-RSH-CAM": {"method": {"name": "DD-RSH-CAM supercell at one k-point, with the atoms relaxed from where r²SCAN left them after a search in PBEsol, and corrected for its size, with r²SCAN's changes of energy in a larger supercell of 128 atoms at four k-points", "program": "Our DFT code, after the semilocal runs in VASP 6.6.1, with our own scripts for the search, the relaxations and the size correction", "known_error": "As it's run here, against 31 measured levels of 4d and 5d metals on a site (21 in Si or Ge), this method was 0.17 eV off on average, or 13% of the gap (32% at worst), and mostly too high, where guessing mid-gap is 25% off. Any that it didn't find in the gap (6) count as at its edge. That passed our mark. It gave no value for 2 more. The tests of the method as it's run here weren't blind: the calculation, and our rules for which values count, were refined after results on those cases had been seen, though nothing was fitted to them."}, "values": {"host_band_gap_eV": 1.95, "stable_charges": [2, 1, 0, -1], "transition_levels": [{"charges": "+2/+1", "above_valence_band_eV": 0.09, "below_conduction_band_eV": 1.86}, {"charges": "+1/0", "above_valence_band_eV": 0.61, "below_conduction_band_eV": 1.34}, {"charges": "0/-1", "above_valence_band_eV": 1.21, "below_conduction_band_eV": 0.74}], "capture_of_a_carrier": {"check_of_the_relaxation_energy": {"method": "r²SCAN in VASP, on its own structures, corrected for each cell's size", "in_the_first_supercell_at_one_k_point_eV": 0.11, "in_128_atoms_with_four_k_points_eV": 0.05, "note": "With those four the defect's level is a partly filled band, which can hide a real Jahn–Teller distortion, so that cell's value may itself be too low."}, "doubt": "In r²SCAN a larger supercell with four k-points makes the relaxation energy 55% lower. With those four the defect's level is a partly filled band, which can hide a real Jahn–Teller distortion, so that cell's value may itself be too low. Neither cell's value is known to be right. This capture's own is the first cell's, so it and the distance, Huang–Rhys factor, barrier and emission that go with it can't be trusted. The zero-phonon line doesn't depend on it.", "charge_before": -1, "captures": "hole", "zero_phonon_line_eV": 1.21, "relaxation_energy_eV": 0.1, "mean_phonon_energy_meV": 83, "huang_rhys_factor": null, "classical_barrier_to_nonradiative_capture_eV": null, "emission_peak_if_radiative_eV": null, "emission_width_at_300_K_eV": null}}}}, "formation_energy_from_the_elements_in_mid_gap": {"about": "The guest comes from its element at 0 K, and any atom that it replaces returns to its own, so no compound limits their chemical potentials. The Fermi level is in the middle of HSE06's gap, and each method has its own lowest charge there. The elements have r²SCAN's structures and magnetic orders in each method, but for weak moments and moves worth under 0.05 eV, and any change that r²SCAN found in a larger supercell is added in each. Unless it's noted otherwise, the r²SCAN and rev-vdW-DF2 values are VASP's, shifted by our DFT code's difference from it on single points in r²SCAN. The HSE06 value comes from the same code and supercells as its levels, with no dispersion forces. The rev-vdW-DF2 value comes from single points in VASP on r²SCAN's structures and spins, at each charge within 0.5 eV of the lowest in r²SCAN. HSE06's and rev-vdW-DF2's formation energies haven't been checked against measurements.", "r²SCAN": {"program": "VASP, shifted towards our DFT code", "charge": 0, "energy_eV": 5.09}, "HSE06": {"program": "our DFT code", "charge": 0, "energy_eV": 5.24, "by_charge_with_fermi_level_at_valence_band_top_eV": {"+2": 4.69, "+1": 4.7, "0": 5.24, "−1": 6.39}}, "rev-vdW-DF2": {"program": "VASP, shifted towards our DFT code", "charge": 0, "energy_eV": 4.96}, "agreement": {"on_the_sign": "they agree", "spread_eV": 0.28, "spread_as_percent_of_the_mean_size": 5}}, "explaining_quantities": {"about": "These are for the first supercell, and the charges that came out stable, except those whose energy is only an estimate. Each functional relaxes from the last one's structure, and stops once it's predicted to gain under 8 meV more (16 in r²SCAN, after its first step), so distances may be a few hundredths of an Å off its own minimum, or still the last one's. One k-point can split bonds that should be equal, by as much as 6% for a soft centre in a narrow gap, and so a splitting of that size doesn't show a real distortion. A guest's move off its site may be false too. Orbitals are Kohn–Sham ones at the supercell's one k-point, which misses the band edges, and count from that functional's own valence-band top with no correction for the cell's charge, so they aren't transition levels. The nearest atoms needn't all be bonded.", "host_band_edges_on_r²SCAN's_structure_with_the_mean_potentials_aligned": {"r²SCAN": {"valence_band_top_eV": 0.0, "conduction_band_bottom_eV": 1.44}, "HSE06": {"valence_band_top_eV": -0.38, "conduction_band_bottom_eV": 1.58}}, "host_static_permittivity_in_r²SCAN_principal_values": [8.8, 8.8, 8.8], "r²SCAN": {"moments_and_shares": "within VASP's atomic spheres", "nearest_atoms_of_the_replaced_atom_Å": {"P": [1.96, 1.96, 1.97, 1.97]}, "by_charge": {"+2": {"no_atom_moved_in_this_functional": true, "nearest_atoms_Å": {"P": [2.23, 2.23, 2.32, 2.32]}, "guest_off_its_site_Å": 0.21, "largest_move_of_a_host_atom_Å": 0.39, "the_cell's_moment_μB": 0, "highest_filled_orbital": {"eV": -0.51, "percent_on_the_guest": 21}, "lowest_empty_orbital": {"eV": 0.4, "percent_on_the_guest": 28}}, "+1": {"no_atom_moved_in_this_functional": true, "nearest_atoms_Å": {"P": [2.23, 2.23, 2.29, 2.29]}, "guest_off_its_site_Å": 0.19, "largest_move_of_a_host_atom_Å": 0.37, "the_cell's_moment_μB": 1, "moment_on_the_guest_μB": 0.17, "highest_filled_orbital": {"eV": 0.26, "percent_on_the_guest": 27}, "lowest_empty_orbital": {"eV": 0.6, "percent_on_the_guest": 30}}, "0": {"no_atom_moved_in_this_functional": true, "nearest_atoms_Å": {"P": [2.23, 2.23, 2.26, 2.26]}, "guest_off_its_site_Å": 0.15, "largest_move_of_a_host_atom_Å": 0.34, "the_cell's_moment_μB": 0, "highest_filled_orbital": {"eV": 0.47, "percent_on_the_guest": 29}, "lowest_empty_orbital": {"eV": 1.1, "percent_on_the_guest": 27}}, "-1": {"nearest_atoms_Å": {"P": [2.21, 2.21, 2.24, 2.25]}, "guest_off_its_site_Å": 0.12, "largest_move_of_a_host_atom_Å": 0.31, "the_cell's_moment_μB": 1, "moment_on_the_guest_μB": 0.18, "highest_filled_orbital": {"eV": 0.98, "percent_on_the_guest": 28}, "lowest_empty_orbital": {"eV": 1.47, "percent_on_the_guest": 30}}}}, "HSE06": {"moments_and_shares": "Hirshfeld's and Voronoi's, in our DFT code", "nearest_atoms_of_the_replaced_atom_Å": {"P": [1.96, 1.96, 1.97, 1.97]}, "by_charge": {"+2": {"nearest_atoms_Å": {"P": [2.24, 2.23, 2.33, 2.33]}, "guest_off_its_site_Å": 0.22, "largest_move_of_a_host_atom_Å": 0.4, "the_cell's_moment_μB": 0, "highest_filled_orbital": {"eV": -0.51, "percent_on_the_guest": 14}, "lowest_empty_orbital": {"eV": 0.9, "percent_on_the_guest": 18}}, "+1": {"nearest_atoms_Å": {"P": [2.23, 2.23, 2.28, 2.28]}, "guest_off_its_site_Å": 0.17, "largest_move_of_a_host_atom_Å": 0.37, "the_cell's_moment_μB": 1, "moment_on_the_guest_μB": 0.22, "highest_filled_orbital": {"eV": 0.25, "percent_on_the_guest": 18}, "lowest_empty_orbital": {"eV": 1.04, "percent_on_the_guest": 19}}, "0": {"nearest_atoms_Å": {"P": [2.24, 2.24, 2.25, 2.25]}, "guest_off_its_site_Å": 0.13, "largest_move_of_a_host_atom_Å": 0.34, "the_cell's_moment_μB": 0, "highest_filled_orbital": {"eV": 0.43, "percent_on_the_guest": 19}, "lowest_empty_orbital": {"eV": 1.58, "percent_on_the_guest": 19}}, "-1": {"nearest_atoms_Å": {"P": [2.22, 2.22, 2.25, 2.25]}, "guest_off_its_site_Å": 0.12, "largest_move_of_a_host_atom_Å": 0.32, "the_cell's_moment_μB": 1, "moment_on_the_guest_μB": 0.23, "highest_filled_orbital": {"eV": 0.98, "percent_on_the_guest": 19}, "lowest_empty_orbital": {"eV": 1.97, "percent_on_the_guest": 20}}}}, "DD-RSH-CAM": {"moments_and_shares": "Hirshfeld's and Voronoi's, in our DFT code", "nearest_atoms_of_the_replaced_atom_Å": {"P": [1.96, 1.96, 1.97, 1.97]}, "by_charge": {"+2": {"nearest_atoms_Å": {"P": [2.25, 2.25, 2.34, 2.34]}, "guest_off_its_site_Å": 0.22, "largest_move_of_a_host_atom_Å": 0.41, "the_cell's_moment_μB": 0, "highest_filled_orbital": {"eV": -0.46, "percent_on_the_guest": 14}, "lowest_empty_orbital": {"eV": 1.03, "percent_on_the_guest": 17}}, "+1": {"nearest_atoms_Å": {"P": [2.25, 2.25, 2.3, 2.3]}, "guest_off_its_site_Å": 0.18, "largest_move_of_a_host_atom_Å": 0.38, "the_cell's_moment_μB": 1, "moment_on_the_guest_μB": 0.21, "highest_filled_orbital": {"eV": 0.31, "percent_on_the_guest": 17}, "lowest_empty_orbital": {"eV": 1.18, "percent_on_the_guest": 18}}, "0": {"nearest_atoms_Å": {"P": [2.25, 2.25, 2.26, 2.26]}, "guest_off_its_site_Å": 0.13, "largest_move_of_a_host_atom_Å": 0.35, "the_cell's_moment_μB": 0, "highest_filled_orbital": {"eV": 0.47, "percent_on_the_guest": 18}, "lowest_empty_orbital": {"eV": 1.7, "percent_on_the_guest": 18}}, "-1": {"nearest_atoms_Å": {"P": [2.23, 2.23, 2.25, 2.26]}, "guest_off_its_site_Å": 0.13, "largest_move_of_a_host_atom_Å": 0.33, "the_cell's_moment_μB": 1, "moment_on_the_guest_μB": 0.22, "highest_filled_orbital": {"eV": 0.99, "percent_on_the_guest": 18}, "lowest_empty_orbital": {"eV": 2.06, "percent_on_the_guest": 19}}}}}, "structure": {"host": {"relaxed_in": "r²SCAN", "relaxed_by": "our DFT code", "cell": {"a": 4.536}, "sites": [["B", "4a", 0, 0, 0], ["P", "4c", 0.25, 0.25, 0.25]], "starting_structure": "a measured one from the Crystallography Open Database"}, "defect_in_r²SCAN": {"supercell_vectors_Å": [[-6.804, 0.0, 6.804], [0.0, 6.804, 6.804], [-6.804, 6.804, 0.0]], "the_16_nearest_atoms_from_the_guest_by_charge_Å": {"+2": [["P", 1.39, -1.41, -1.03], ["P", -1.39, 1.41, -1.03], ["P", 1.27, 1.27, 1.46], ["P", -1.27, -1.27, 1.46], ["B", -2.3, 0.0, -2.06], ["B", 2.3, 0.0, -2.06], ["B", 0.01, -2.31, -2.07], ["B", -0.02, 2.31, -2.07], ["B", -2.28, -2.28, 0.15], ["B", 2.28, 2.29, 0.15], ["B", 2.34, -2.34, 0.26], ["B", -2.34, 2.34, 0.26], ["B", 2.27, -0.02, 2.47], ["B", -2.27, 0.03, 2.47], ["B", 0.02, -2.27, 2.47], ["B", -0.02, 2.28, 2.47]], "+1": [["P", 1.37, -1.38, -1.1], ["P", -1.37, 1.38, -1.1], ["P", 1.24, 1.25, 1.47], ["P", -1.24, -1.25, 1.47], ["B", -2.3, 0.0, -2.11], ["B", 2.3, 0.0, -2.11], ["B", -0.01, 2.31, -2.12], ["B", 0.01, -2.31, -2.12], ["B", -2.27, -2.27, 0.15], ["B", 2.26, 2.27, 0.15], ["B", -2.32, 2.32, 0.2], ["B", 2.32, -2.32, 0.2], ["B", -2.27, 0.02, 2.46], ["B", 2.27, -0.02, 2.46], ["B", -0.02, 2.28, 2.46], ["B", 0.02, -2.28, 2.46]], "0": [["P", 1.33, -1.35, -1.17], ["P", -1.34, 1.34, -1.17], ["P", 1.2, 1.22, 1.47], ["P", -1.21, -1.23, 1.46], ["B", 2.3, -0.01, -2.17], ["B", -0.02, 2.31, -2.17], ["B", -2.31, 0.01, -2.16], ["B", 0.0, -2.31, -2.17], ["B", 2.24, 2.25, 0.14], ["B", -2.25, -2.25, 0.14], ["B", 2.29, -2.31, 0.14], ["B", -2.3, 2.3, 0.14], ["B", 2.27, -0.01, 2.45], ["B", -2.28, 0.01, 2.44], ["B", -0.02, 2.28, 2.45], ["B", 0.01, -2.29, 2.45]], "-1": [["P", -1.31, 1.33, -1.18], ["P", 1.32, -1.32, -1.18], ["P", -1.22, -1.24, 1.41], ["P", 1.23, 1.24, 1.41], ["B", -2.3, 0.03, -2.19], ["B", 0.03, -2.3, -2.18], ["B", 2.31, -0.02, -2.18], ["B", -0.01, 2.31, -2.18], ["B", -2.27, -2.28, 0.13], ["B", 2.28, 2.28, 0.13], ["B", -2.29, 2.3, 0.1], ["B", 2.3, -2.29, 0.1], ["B", -2.27, 0.0, 2.42], ["B", 0.0, -2.28, 2.42], ["B", 2.29, 0.01, 2.42], ["B", 0.01, 2.29, 2.42]]}}}, "notes": {"on all the methods": ["Charges from +2 to −2 were calculated, in a supercell of 54 atoms whose images lie 9.6 Å apart. There, at one mean-value k-point, away from Γ, VASP relaxed 38 defect structures with PBEsol, and then, with r²SCAN, the best at each charge that the defect held. A relaxation stops, often at its first step in the second functional, once it is predicted to gain under 4 meV more in the first or 8 meV in the second (16 after its first step), and that gain is counted. One that runs out of steps may have up to 50 meV left. The size correction (after Kumagai and Oba) uses a static permittivity of 8.8. Of the structures in PBEsol, 20 began from random distortions, at charges of +2, +1, 0, −1 and −2. Where PBEsol left other forms near the best there, the lowest few were relaxed in r²SCAN too. That stage found no clearly lower state that is counted.", "An electron that might trap itself beside it wasn't sought.", "Only the nearest neighbours are listed, so longer bonds may be left out.", "Every value leaves out spin–orbit coupling, which in r²SCAN hardly changes the host's gap. It is strong in the 5d shell of Au, so any level or spin that involves that shell is less sure.", "The host was relaxed with its symmetry kept. On a coarser k-mesh that both codes took, VASP's gap with the supercell's PAW files differs from our DFT code's in HSE06 by −0.009 eV (−0.5%), and in DD-RSH-CAM by +0.012 eV (+0.6%).", "DD-RSH-CAM's share of exact exchange comes from the electronic permittivity in r²SCAN, and wasn't made self-consistent. Fitted to the screening in the random-phase approximation on r²SCAN's bands, its inverse range is 1.42 Å⁻¹.", "The search can still miss a lower structure. In 91 settled defects of a random sample, twelve further random starting structures at each charge that they held lowered the least energy at some Fermi level by over 0.1 eV in 11, in r²SCAN's first supercell. The median of those falls was 0.4 eV (17% of the gap), and the largest 1.9 eV. Counting unstable charges too, 27 of 424 states fell by over 0.1 eV. This record's values include no such further random structures.", "To scale any error here, 0.1 eV is 5.1% of this crystal's gap in HSE06. The tests and other runs of ours that the methods' notes cite mostly used earlier builds of the programs."], "on r²SCAN": ["Aligned by the mean electrostatic potential, HSE06's valence-band top lies 0.38 eV below r²SCAN's, and its conduction-band bottom 0.14 eV above r²SCAN's, whose gap is 1.44 eV with the supercell's settings. Unless it is said below, a deep level stays put while those edges move, so its depth changes by that edge's shift.", "With r²SCAN, VASP also relaxed the states that are stable or nearly so in a larger supercell, of 128 atoms whose images lie 12.8 Å apart, and corrected them likewise. That changed their energies by +0.14 eV at +2, +0.15 eV at +1, −0.02 eV at +1 with the hole trapped, +0.15 eV at 0 and −0.17 eV at −1. In that cell they and the perfect crystal were last relaxed with four k-points in place of one, which by itself changed their energies by up to 0.15 eV, except that a state with a trapped or a widely spread carrier kept one, and takes that change from a state without it. The results include those changes, while the structures and the relaxation that follows a capture are the first cell's. Any other charge takes the change of the nearest one that was repeated without a trapped carrier. Counting from the valence-band top, the first cell alone gave (+2/+1) at 0.11 eV; (+1/0) at 0.70 eV; (0/−1) at 1.62 eV. A still larger cell might move (0/−1) and the formation energy by up to as much again, either way.", "At a charge of 0, it has 4 P at 2.23 to 2.26 Å, where B had 4 P at 1.96 Å. At a charge of −1, with one unpaired electron and 66% of the atoms' spin on one Au and two P, it has 4 P at 2.21 to 2.25 Å, where B had 4 P at 1.96 Å. At a charge of +1, with one unpaired electron, it has 4 P at 2.23 to 2.29 Å, where B had 4 P at 1.96 Å. At a charge of +2, it has 4 P at 2.23 to 2.32 Å, where B had 4 P at 1.96 Å.", "By the forces that set off that motion, the phonons' mean energy is 63 meV, and so the Huang–Rhys factor is 2.1. That makes the band 0.21 eV wide at half its height in the cold, and 0.23 eV at 300 K. The two states' parabolas cross 2.5 eV up, which is the classical barrier to capture without light. Any error in HSE06's gap passes into these energies. Stiff modes rule the phonons' mean energy, so the Huang–Rhys factor is a lower bound. This isn't the light of a transition within Au's own d or f shells, which wasn't calculated. In our tests of an earlier version of this method in GaN, emission peaks were 0.15 to 0.9 eV too low, or 4 to 26% of its gap.", "Where Au has a partly filled d or f shell, its levels are less sure, since r²SCAN misplaces such a shell. That near the valence-band top, and at so high a charge, (+2/+1) may not lie in the gap at all, given the error of the correction for the cell's size.", "The supercell's shape and volume were held, and the strain around this Au reaches its images, so the formation energies may be too high or too low.", "The level (+2/+1) lies inside r²SCAN's own valence band, and would leave the gap if it moved with that edge to HSE06's.", "The chemical potentials rest on energies at 0 K in r²SCAN, by our DFT code, of the elements, the host and any competing phases, each relaxed within its symmetry and searched for lower magnetic states in small cells. Those phases were picked from lists of known and predicted crystals by earlier calculations and learned potentials' estimates, so one may have been missed. Unmeasured cells that seem to be only the host with a little of the guest weren't counted.", "The formation energy depends only on the difference between the two chemical potentials, and other pairs may give the same.", "The potentials depend on a compound of which our lists have no measured structure. If it isn't really so stable, the defect would usually cost less."], "on HSE06": ["Our DFT code then relaxed the perfect cell and eight of the defect's structures in HSE06, on the same lattice. The perfect cell's atoms hardly moved. The valence-band top is the perfect cell's highest level, moved by HSE06's step from its k-point to the true top, and the gap of 2.0 eV is HSE06's by our DFT code.", "At each structure's end our DFT code searched for a lower electronic state, with the net spin free. The atoms were held in that search, so it can miss a state that is lower only once they have moved. For the states that count it found none more than 0.03 eV lower.", "With r²SCAN, VASP also relaxed the states that are stable or nearly so in a larger supercell, of 128 atoms whose images lie 12.8 Å apart, and corrected them likewise. That changed their energies by +0.14 eV at +2, +0.15 eV at +1, +0.15 eV at 0 and −0.17 eV at −1. In that cell they and the perfect crystal were last relaxed with four k-points in place of one, which by itself changed their energies by up to 0.15 eV, except that a state with a trapped or a widely spread carrier kept one, and takes that change from a state without it. HSE06 wasn't run in that cell, and its energies at those charges are given the same changes. A still larger cell might move a level by up to as much again, either way. Any other charge takes the change of the nearest one that was repeated without a trapped carrier. Where its own hole is spread and not trapped, that state takes the change of the one without it.", "As the Fermi level rises through the gap, the defect's charge goes from +2 to +1, then 0, then −1. (+2/+1) lies 0.01 eV above the valence-band top and 1.95 eV below the conduction-band bottom. (+1/0) lies 0.54 eV above the valence-band top and 1.42 eV below the conduction-band bottom. (0/−1) lies 1.15 eV above the valence-band top and 0.81 eV below the conduction-band bottom.", "Counting from the valence-band top, the study from r²SCAN's energies, in the same gap, has (+2/+1) at 0.13 eV; (+1/0) at 0.69 eV; (0/−1) at 1.29 eV.", "At a charge of 0, it has 4 P at 2.24 Å, where B had 4 P at 1.96 Å. At a charge of +1, with one unpaired electron and 50% of the atoms' spin on one Au and three P, it has 4 P at 2.23 to 2.28 Å, where B had 4 P at 1.96 Å. At a charge of −1, with one unpaired electron and 57% of the atoms' spin on one Au and two P, it has 4 P at 2.22 to 2.25 Å, where B had 4 P at 1.96 Å. At a charge of +2, it has 4 P at 2.23 to 2.33 Å, where B had 4 P at 1.96 Å.", "The defect's own relaxation in HSE06 gained 0.00 eV at +2, 0.27 eV at +1, 0.00 eV at 0, 0.01 eV at −1 and 0.01 eV at −2.", "At a charge of −1 the defect can capture a hole from the valence-band top, which frees 1.15 eV. The atoms then move, by 0.5 amu^½ Å in mass-weighted distance, and give 0.11 eV to phonons. By the forces that set off that motion, the phonons' mean energy is 82 meV. Any error in HSE06's gap passes into these energies. This isn't the light of a transition within Au's own d or f shells, which wasn't calculated. This hybrid's light, as it's calculated here, wasn't checked against measurement. In r²SCAN a larger supercell with four k-points makes the relaxation energy 55% lower. With those four the defect's level is a partly filled band, which can hide a real Jahn–Teller distortion, so that cell's value may itself be too low. Neither cell's value is known to be right. This capture's own is the first cell's, so it and the distance, Huang–Rhys factor, barrier and emission that go with it can't be trusted. The zero-phonon line doesn't depend on it.", "Where Au has a partly filled d or f shell, its levels are less sure, since its starting structures and spins come from semilocal functionals, and a hybrid too can misplace such a shell. That near the valence-band top, and at so high a charge, (+2/+1) may not lie in the gap at all, given the error of the correction for the cell's size."], "on DD-RSH-CAM": ["Our DFT code then relaxed the perfect cell and eight of the defect's structures in DD-RSH-CAM, on the same lattice. The perfect cell's atoms hardly moved. The valence-band top is the perfect cell's highest level, moved by DD-RSH-CAM's step from its k-point to the true top, and the gap of 2.0 eV is DD-RSH-CAM's by our DFT code. DD-RSH-CAM's share of exact exchange falls from 100% at short range to 11% at long range, which is the inverse of the crystal's electronic permittivity, and is half way between at 0.3 Å.", "At each structure's end our DFT code searched for a lower electronic state, with the net spin free. The atoms were held in that search, so it can miss a state that is lower only once they have moved. For the states that count it found none more than 0.03 eV lower.", "With r²SCAN, VASP also relaxed the states that are stable or nearly so in a larger supercell, of 128 atoms whose images lie 12.8 Å apart, and corrected them likewise. That changed their energies by +0.14 eV at +2, +0.15 eV at +1, +0.15 eV at 0 and −0.17 eV at −1. In that cell they and the perfect crystal were last relaxed with four k-points in place of one, which by itself changed their energies by up to 0.15 eV, except that a state with a trapped or a widely spread carrier kept one, and takes that change from a state without it. DD-RSH-CAM wasn't run in that cell, and its energies at those charges are given the same changes. A still larger cell might move a level by up to as much again, either way. Any other charge takes the change of the nearest one that was repeated without a trapped carrier. Where its own hole is spread and not trapped, that state takes the change of the one without it.", "As the Fermi level rises through the gap, the defect's charge goes from +2 to +1, then 0, then −1. (+2/+1) lies 0.09 eV above the valence-band top and 1.86 eV below the conduction-band bottom. (+1/0) lies 0.61 eV above the valence-band top and 1.34 eV below the conduction-band bottom. (0/−1) lies 1.21 eV above the valence-band top and 0.74 eV below the conduction-band bottom.", "Counting from the valence-band top, the study from r²SCAN's energies, in HSE06's gap of 2.0 eV, has (+2/+1) at 0.13 eV; (+1/0) at 0.69 eV; (0/−1) at 1.29 eV.", "At a charge of 0, it has 4 P at 2.25 Å, where B had 4 P at 1.96 Å. At a charge of +1, with one unpaired electron and 59% of the atoms' spin on one Au and four P, it has 4 P at 2.25 to 2.30 Å, where B had 4 P at 1.96 Å. At a charge of −1, with one unpaired electron and 56% of the atoms' spin on one Au and two P, it has 4 P at 2.23 to 2.26 Å, where B had 4 P at 1.96 Å. At a charge of +2, it has 4 P at 2.25 to 2.34 Å, where B had 4 P at 1.96 Å.", "The defect's own relaxation in DD-RSH-CAM gained 0.01 eV at +2, 0.00 eV at +1, 0.01 eV at 0, 0.02 eV at −1 and 0.01 eV at −2.", "At a charge of −1 the defect can capture a hole from the valence-band top, which frees 1.21 eV. The atoms then move, by 0.5 amu^½ Å in mass-weighted distance, and give 0.10 eV to phonons. By the forces that set off that motion, the phonons' mean energy is 83 meV. Any error in DD-RSH-CAM's gap passes into these energies. This isn't the light of a transition within Au's own d or f shells, which wasn't calculated. This hybrid's light, as it's calculated here, wasn't checked against measurement. In r²SCAN a larger supercell with four k-points makes the relaxation energy 55% lower. With those four the defect's level is a partly filled band, which can hide a real Jahn–Teller distortion, so that cell's value may itself be too low. Neither cell's value is known to be right. This capture's own is the first cell's, so it and the distance, Huang–Rhys factor, barrier and emission that go with it can't be trusted. The zero-phonon line doesn't depend on it.", "Where Au has a partly filled d or f shell, its levels are less sure, since its starting structures and spins come from semilocal functionals, and a hybrid too can misplace such a shell. That near the valence-band top, and at so high a charge, (+2/+1) may not lie in the gap at all, given the error of the correction for the cell's size."]}, "run_times": ["HSE06 single point, with a search for lower states, in our DFT code, 2 runs (54 atoms): 39 to 46 s each on 8 vCPUs (AMD EPYC, Intel Xeon).", "HSE06 relaxation, with a search for lower states, in our DFT code, 9 runs (54 atoms): 23 to 258 s each on 8 vCPUs (AMD EPYC, Intel Xeon).", "HSE06 band edges of the host in our DFT code (2 atoms): 7 s on 16 vCPUs (AMD EPYC).", "DD-RSH-CAM single point, with a search for lower states, in our DFT code, 2 runs (54 atoms): 47 to 90 s each on 8 vCPUs (AMD EPYC, Intel Xeon).", "DD-RSH-CAM relaxation, with a search for lower states, in our DFT code, 9 runs (54 atoms): 27 to 316 s each on 8 vCPUs (AMD EPYC).", "DD-RSH-CAM band edges of the host in our DFT code (2 atoms): 8 s on 16 vCPUs (AMD EPYC).", "HSE06 single point of a reference in our DFT code, 2 runs (1 to 12 atoms): 9 to 13 s each on 8 vCPUs (AMD EPYC).", "r²SCAN single point, with a search for lower states, in our DFT code, 5 runs (54 atoms): 25 to 107 s each on 8 vCPUs (Intel Xeon).", "r²SCAN single point of a reference in our DFT code, 2 runs (1 to 12 atoms): 3 to 8 s each on 8 vCPUs (AMD EPYC, Intel Xeon).", "G₀W₀ of the host in our DFT code (2 atoms): 7 s on 16 vCPUs (AMD EPYC).", "G₀W₀ of a doped supercell in our DFT code, 2 runs (54 atoms): 22 s each on 16 vCPUs (AMD EPYC)."]}